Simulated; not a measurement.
{"formula": "Ca8Mg2Pd", "space_group": "C2/m", "property": "relaxed structure and formation energy", "method": {"name": "r²SCAN", "program": "dft", "known_error": "On alloys and other crystals with few anions or none in our tests, it missed measured formation enthalpies by 0.05 eV per atom and volumes by 1.5% on average. Its competing phases and elements may have used any of our builds. Put on one zero, their energies agreed within 0.13 meV per atom in nine of ten, but about one magnetic run in fifty ended in another state."}, "notes": ["A learned potential took the relaxation's first steps, and DFT finished it. No distortion of lower symmetry was looked for, except any that an order of spins or orbitals brings, so the crystal may be unstable against one.", "The hull is built from a list of measured and predicted phases of these elements, in the same method. Most of those were relaxed by a learned potential and then loosely by DFT, which in a few left the potential's cell as it was.", "In our tests the cohesive energies of 22 transition metals missed by 0.4 eV per atom on average, and a compound carries its elements' errors in proportion.", "The states at the Fermi level are averaged over about 0.1 eV.", "A label such as Ca1 counts that element's sites, in the structure's order.", "The formation energy is relative to fcc Ca, hcp Mg and fcc Pd (ferromagnetic in r²SCAN, unlike the real metal; the moments lower that metal by about 10 meV per Pd atom).", "Our list of phases has no other structure of this formula, so none was compared."], "values": {"formation_energy_eV_per_atom": -0.134, "energy_above_hull_meV_per_atom": 56, "cohesive_energy_eV_per_atom": 2.33, "band_gap_eV": 0.0, "states_at_fermi_level_per_eV_per_atom": 1.0, "unenhanced_sommerfeld_coefficient_mJ_per_K2_per_mol_of_atoms": 2.35, "density_g_per_cm3": 2.08, "volume_Å3_per_atom": 34.49, "magnetic_order": "none", "dimensions_of_bonding": 3, "is_polar": false, "nearest_neighbours_Å": {"Ca–Pd": 2.87, "Ca–Mg": 3.37}, "neighbours": {"Ca1": "1 Pd at 2.91 Å, 7 Ca at 3.56 to 3.93 Å and 2 Mg at 3.69 Å", "Ca2": "1 Pd at 2.87 Å, 3 Mg (1 at 3.45 and 2 at 3.55 Å) and 7 Ca at 3.69 to 3.85 Å", "Ca3": "4 Mg (1 at 3.37, 2 at 3.61 and 1 at 3.94 Å) and 10 Ca at 3.69 to 4.19 Å", "Ca4": "2 Pd at 3.35 Å, 1 Mg at 3.38 Å and 8 Ca at 3.41 to 4.18 Å", "Mg": "10 Ca at 3.37 to 3.94 Å", "Pd": "8 Ca (2 at 2.87, 2 at 2.91 and 4 at 3.35 Å) [distorted cube]"}, "lowest_mixture_of_other_formulas": [{"formula": "Ca5Pd", "space_group": "Pnma", "share_of_atoms": 0.545, "formation_energy_eV_per_atom": -0.283, "structure_is_by_analogy": true}, {"formula": "CaMg2", "space_group": "P6_3/mmc", "share_of_atoms": 0.273, "formation_energy_eV_per_atom": -0.131, "structure_is_from": "the Materials Project"}, {"formula": "Ca", "share_of_atoms": 0.182}], "energy_above_that_mixture_meV_per_atom": 56}, "structure": {"cell": {"a": 19.283, "b": 5.769, "c": 7.258, "beta": 110.02}, "sites": [["Ca", "4i", 0.0925, 0, 0.4121], ["Ca", "4i", 0.1412, 0, 0.9494], ["Ca", "4i", 0.2937, 0, 0.7189], ["Ca", "4i", 0.4845, 0, 0.2175], ["Mg", "4i", 0.319, 0, 0.2814], ["Pd", "2a", 0, 0, 0]], "relaxed_in": "r²SCAN", "before_relaxation": {"source": "a calculated one from the Alexandria database", "space_group": "C2/m", "cell": {"a": 19.202, "b": 5.697, "c": 7.293, "beta": 109.63}, "sites": [["Ca", "4i", 0.0937, 0, 0.4166], ["Ca", "4i", 0.1438, 0, 0.9509], ["Ca", "4i", 0.2942, 0, 0.7165], ["Ca", "4i", 0.4835, 0, 0.2167], ["Mg", "4i", 0.3186, 0, 0.2812], ["Pd", "2a", 0, 0, 0]]}}, "notes_on_the_results": {"notes": ["No moments survive from a start with parallel spins."]}, "run_times": {"relaxation_and_ground_state": ["The learned potential PET-MAD, first guess at the structure, which DFT may not use (11 atoms): 10 s on 4 vCPUs (Intel Xeon).", "r²SCAN single point, 2 runs (11 atoms): 16 s (100 k-points, light settings) and 32 s (24 k-points, spin-polarised) on 4 vCPUs (AMD EPYC).", "r²SCAN single point, 2 runs (11 atoms): 14 s (243 k-points) and 14 s (100 k-points, spin-polarised, light settings) on 16 vCPUs (AMD EPYC).", "r²SCAN relaxation (11 atoms, 120 k-points, 4 steps): 13 s on 16 vCPUs (AMD EPYC).", "r²SCAN single point with band energies (11 atoms, 144 k-points, bands at 164 k-points): 19 s on 16 vCPUs (AMD EPYC).", "Together these used 20 vCPU-minutes."]}}